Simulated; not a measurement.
{"material": "amorphous SiO₂/largely crystalline HfO₂ with an oxide layer of 50% Ca and 50% Y", "family": "dipole layers between amorphous silica and largely crystalline hafnia", "design": {"dopant": "Ca", "codopant": "Y", "share": 50}, "added_cations_1e14_per_cm2": {"Ca": 3.63, "Y": 3.63}, "method": "Learned potentials made this structure. NEP89 quenched the two films, and PET-MAD relaxed them, and then, with every mass set to 25 u, melted the middle of the stack at 5000 K, held it at 3200 K for 4.5 ps, cooled it to 1400 K in 9 ps and then to 100 K, and relaxed it. r²SCAN at 500 eV (PAW, Γ point, dipole correction) then relaxed it for up to 12 steps, towards 0.12 eV/Å. Atoms tagged 0 stayed where the potentials put them, and those tagged 2 moved as one body. The undoped stacks' and crystalline oxides' values were calculated beforehand in the DFT code, with the same PAW files. A threshold shift is the vacuum step of a blank, which is the same stack with a layer of HfO₂, less this stack's.", "check_against_measurements": "This method missed its check: for six elements, differences between mean shifts were 0.32 V off, where 0.25 was allowed and predicting no change gives 0.44. That supports a large change's direction, and not its size. The other quantities are unchecked. No measured shift was compared for Ca. Measured with Y alone, in other stacks: −0.14 V for 0.1 nm of its oxide, and −0.22 V for 0.7 nm (Zheng et al., IEEE Transactions on Electron Devices, 2022).", "limits": "There is no silicon channel, gate metal or fixed charge, and the layer was put at the interface by hand. The potentials have no explicit long-range electrostatics. PET-MAD's energies favour large dipoles more than r²SCAN's do, so it probably exaggerates differences between layers. The slab's free faces can set its gap. The melt's height is fixed by an assumed volume for each oxide, which the added thickness mostly repeats.", "note": "This is one small glass. Its step scatters from glass to glass by 0.6 to 1.2 V, depending on the layer, so only the mean of many is a prediction. A state's shares are as the DFT code divides it among the atoms, and another division would give other shares.", "zero_of_the_shifts": "The blank only adds HfO₂ to HfO₂, which should shift nothing, yet its vacuum step lies 0.26 ± 0.05 V from that of the stack with no layer, for an unknown cause. So the zero of these shifts is unsure by about that much, and those from the blank were mostly more negative than the measured ones.", "threshold_shift_of_all_cells_V": {"mean": -0.735, "standard_error": 0.08, "cells": 128, "mean_from_the_stack_with_no_layer": -0.47}, "r2SCAN": {"vacuum_step_hafnia_less_silica_eV": -2.224, "slab_gap_eV": 3.318, "highest_filled_state_shares": {"O": 0.95, "Si": 0.03, "Hf": 0.0, "Y": 0.01, "Ca": 0.01}, "lowest_empty_state_shares": {"O": 0.4, "Si": 0.0, "Hf": 0.6, "Y": 0.0, "Ca": 0.0}, "threshold_shift_V": 1.217, "largest_force_left_eV_per_angstrom": 0.763, "dopants": {"Ca": {"effective_coordination_number": 4.55, "oxygen_bond_angstrom": 2.34, "share_of_its_oxygens_on_Si": 0.69, "share_of_its_oxygens_on_Hf": 0.38}, "Y": {"effective_coordination_number": 5.0, "oxygen_bond_angstrom": 2.27, "share_of_its_oxygens_on_Si": 0.67, "share_of_its_oxygens_on_Hf": 0.44}}, "Si_O_Si_bridges": 39, "oxygens_on_one_Si": 18, "O_O_bonds": 0}, "structure_from_the_learned_potentials": {"cell_angstrom": [10.5, 10.5, 29.0], "elements": "O Si O Si O O O O O O Si O Si O O O O Si O Si O O O Si O O Si O O O O Si Si Si O O Si O Si O O O O O O O Si Si Si O Si O Si Si O Si O O O O Si O Si Si O O O O O O Si O O Hf O O Hf Hf Hf Hf O Hf O O Hf O Hf Hf Hf Hf O Hf O O O Hf O O Hf Hf O O O O O O O O O O O Hf Hf O O O O O Hf O Hf Hf O Hf Hf O O O Hf O O O O O O O Hf O O O O O O O O Y O O O Y Ca Y Y O Ca O Ca O Ca O O O", "tags": "011100111010010010100100011001100000111000110001110100000111101111111011211212222112122221111221122112222122121211212221211211122221121111121211111111111111111111", "positions_angstrom": [[3.092, 1.121, 7.695], [10.123, 7.418, 12.154], [9.046, 3.647, 13.552], [5.938, 7.707, 10.638], [2.183, 6.984, 5.904], [3.866, 6.94, 7.945], [1.838, 2.417, 9.426], [0.048, 6.88, 10.681], [5.319, 0.743, 12.533], [9.058, 6.115, 8.613], [4.483, 9.792, 12.578], [5.565, 9.463, 7.537], [1.804, 0.98, 8.661], [0.554, 4.652, 9.393], [3.583, 2.873, 5.881], [0.832, 9.074, 6.543], [9.864, 2.506, 10.343], [8.568, 6.41, 7.103], [1.831, 10.294, 9.702], [7.041, 9.083, 8.099], [3.903, 4.361, 8.178], [1.131, 7.679, 12.872], [1.005, 6.893, 8.216], [4.42, 4.039, 6.664], [9.868, 6.897, 6.214], [5.236, 6.473, 9.841], [8.105, 2.359, 13.854], [9.535, 0.22, 5.534], [8.294, 2.97, 8.164], [2.959, 10.189, 12.848], [4.926, 8.868, 11.3], [8.001, 0.454, 6.067], [0.483, 0.132, 6.269], [3.167, 1.306, 6.09], [6.786, 10.088, 5.329], [8.024, 4.979, 6.48], [2.977, 4.308, 11.815], [5.037, 8.996, 13.892], [8.377, 3.629, 16.419], [7.524, 7.674, 7.345], [7.779, 2.079, 5.889], [0.487, 0.898, 7.716], [6.902, 8.728, 9.688], [5.043, 1.38, 19.93], [7.997, 10.326, 7.596], [5.934, 3.531, 6.871], [3.774, 6.914, 6.3], [8.28, 2.714, 9.809], [5.042, 2.293, 13.048], [9.505, 8.878, 12.012], [7.532, 3.424, 6.812], [2.741, 4.919, 13.314], [3.947, 5.738, 9.051], [5.308, 9.598, 5.94], [4.627, 8.132, 5.589], [0.841, 7.464, 6.692], [4.285, 0.281, 5.522], [7.523, 1.406, 10.273], [6.875, 7.074, 11.757], [10.305, 8.377, 19.95], [1.342, 7.939, 14.498], [4.343, 5.45, 5.836], [0.027, 6.148, 9.258], [4.595, 7.771, 14.892], [7.792, 4.085, 10.544], [1.459, 3.617, 11.66], [4.27, 3.265, 11.946], [3.161, 5.255, 10.468], [0.984, 1.39, 16.2], [1.712, 0.873, 5.458], [0.751, 3.284, 10.189], [6.602, 2.922, 13.276], [3.679, 3.142, 21.664], [6.543, 8.684, 17.655], [2.554, 1.31, 19.952], [8.879, 8.388, 23.618], [1.157, 8.374, 18.486], [10.176, 3.137, 23.247], [2.265, 8.39, 22.146], [4.928, 3.138, 23.248], [6.4, 10.138, 21.856], [6.418, 1.432, 18.507], [4.66, 5.712, 17.549], [8.928, 6.636, 21.661], [9.111, 10.146, 19.52], [8.879, 1.39, 23.618], [10.176, 6.637, 23.246], [10.177, 10.136, 23.247], [7.513, 1.387, 22.143], [1.332, 4.914, 17.844], [2.555, 8.386, 20.016], [3.787, 3.127, 19.558], [5.284, 10.406, 17.901], [8.928, 10.136, 21.661], [3.63, 8.39, 23.622], [6.297, 4.898, 18.248], [7.794, 10.432, 17.993], [3.63, 4.894, 23.623], [2.264, 4.89, 22.147], [3.85, 6.525, 19.414], [5.056, 6.291, 14.488], [0.82, 4.888, 23.669], [3.63, 1.391, 23.621], [8.879, 4.889, 23.619], [1.151, 6.639, 21.858], [2.274, 6.689, 18.053], [8.93, 3.138, 21.66], [6.073, 8.387, 23.667], [2.271, 3.092, 18.116], [6.401, 3.137, 21.858], [7.972, 3.091, 17.953], [4.927, 10.137, 23.248], [1.328, 1.186, 18.088], [7.801, 8.486, 19.881], [6.072, 1.387, 23.669], [0.825, 9.395, 14.922], [1.15, 3.138, 21.859], [1.151, 10.14, 21.858], [7.514, 4.887, 22.143], [7.792, 1.442, 20.054], [2.263, 1.389, 22.147], [8.956, 6.751, 19.524], [0.418, 6.766, 15.161], [7.513, 8.388, 22.143], [3.951, 10.05, 19.495], [2.508, 4.872, 19.908], [5.02, 8.218, 19.228], [3.679, 10.139, 21.663], [4.927, 6.637, 23.247], [6.4, 6.637, 21.856], [3.679, 6.64, 21.663], [7.792, 4.904, 19.97], [8.104, 2.287, 15.544], [0.821, 8.388, 23.671], [10.191, 6.929, 17.858], [10.257, 1.583, 19.337], [9.144, 3.211, 19.666], [5.19, 8.218, 16.32], [10.286, 4.737, 19.209], [0.821, 1.387, 23.671], [5.075, 4.875, 19.887], [6.072, 4.886, 23.669], [5.293, 3.061, 17.964], [2.534, 9.999, 17.979], [4.252, 2.434, 14.455], [4.0, 4.603, 15.293], [8.004, 8.581, 16.177], [7.268, 4.794, 16.197], [9.833, 4.344, 16.339], [0.569, 4.735, 14.168], [2.63, 0.326, 15.069], [7.562, 5.088, 12.29], [8.842, 6.684, 16.119], [2.923, 7.839, 14.932], [1.129, 9.848, 11.612], [10.457, 9.97, 17.952], [9.451, 10.464, 15.687], [1.961, 4.662, 15.94], [7.705, 10.264, 11.623], [8.508, 0.879, 13.484], [7.452, 6.688, 18.063], [9.434, 6.193, 12.983]]}, "structure_after_r2SCAN": {"cell_angstrom": [10.5, 10.5, 29.0], "elements": "O Si O Si O O O O O O Si O Si O O O O Si O Si O O O Si O O Si O O O O Si Si Si O O Si O Si O O O O O O O Si Si Si O Si O Si Si O Si O O O O Si O Si Si O O O O O O Si O O Hf O O Hf Hf Hf Hf O Hf O O Hf O Hf Hf Hf Hf O Hf O O O Hf O O Hf Hf O O O O O O O O O O O Hf Hf O O O O O Hf O Hf Hf O Hf Hf O O O Hf O O O O O O O Hf O O O O O O O O Y O O O Y Ca Y Y O Ca O Ca O Ca O O O", "tags": "011100111010010010100100011001100000111000110001110100000111101111111011211212222112122221111221122112222122121211212221211211122221121111121211111111111111111111", "positions_angstrom": [[3.092, 1.121, 7.695], [10.016, 7.554, 12.044], [9.053, 3.724, 13.251], [5.844, 7.722, 10.514], [2.183, 6.984, 5.904], [3.866, 6.94, 7.945], [1.802, 2.367, 9.493], [-0.022, 6.664, 10.754], [5.238, 0.691, 12.099], [9.058, 6.115, 8.613], [4.347, 9.777, 12.188], [5.565, 9.463, 7.537], [1.804, 0.98, 8.661], [0.55, 4.6, 9.29], [3.583, 2.873, 5.881], [0.832, 9.074, 6.543], [9.78, 2.525, 10.357], [8.568, 6.41, 7.103], [1.865, 10.224, 9.628], [7.041, 9.083, 8.099], [3.903, 4.361, 8.178], [0.956, 7.987, 12.788], [1.005, 6.893, 8.216], [4.42, 4.039, 6.664], [9.868, 6.897, 6.214], [5.29, 6.357, 9.818], [8.139, 2.392, 13.403], [9.535, 0.22, 5.534], [8.294, 2.97, 8.164], [2.871, 10.194, 12.624], [4.646, 8.793, 10.921], [8.001, 0.454, 6.067], [0.483, 0.132, 6.269], [3.167, 1.306, 6.09], [6.786, 10.088, 5.329], [8.024, 4.979, 6.48], [2.985, 4.267, 11.619], [5.064, 8.993, 13.422], [8.4, 3.768, 15.775], [7.524, 7.674, 7.345], [7.779, 2.079, 5.889], [0.487, 0.898, 7.716], [6.867, 8.751, 9.662], [4.972, 1.654, 19.102], [7.997, 10.326, 7.596], [5.934, 3.531, 6.871], [3.774, 6.914, 6.3], [8.195, 2.829, 9.817], [5.06, 2.226, 12.665], [9.447, 8.983, 11.615], [7.532, 3.424, 6.812], [2.873, 4.884, 13.096], [3.947, 5.738, 9.051], [5.308, 9.598, 5.94], [4.627, 8.132, 5.589], [0.841, 7.464, 6.692], [4.285, 0.281, 5.522], [7.353, 1.573, 10.276], [6.798, 7.301, 11.707], [10.23, 8.643, 19.096], [1.514, 7.72, 14.318], [4.343, 5.45, 5.836], [0.029, 6.108, 9.239], [4.765, 7.671, 14.342], [7.775, 4.239, 10.532], [1.419, 3.618, 11.612], [4.258, 3.217, 11.614], [3.062, 5.325, 10.383], [1.064, 1.589, 15.427], [1.712, 0.873, 5.458], [0.673, 3.266, 10.146], [6.6, 2.852, 12.909], [3.606, 3.408, 20.897], [6.641, 8.885, 17.033], [2.494, 1.51, 19.229], [8.806, 8.655, 22.852], [1.132, 8.657, 17.574], [10.103, 3.404, 22.48], [2.192, 8.656, 21.379], [4.855, 3.404, 22.481], [6.326, 10.404, 21.09], [6.359, 1.678, 17.691], [4.657, 5.919, 16.869], [8.855, 6.903, 20.894], [9.067, 10.424, 18.782], [8.806, 1.657, 22.852], [10.103, 6.903, 22.48], [10.104, 10.403, 22.481], [7.44, 1.654, 21.376], [1.228, 5.243, 17.149], [2.498, 8.678, 19.206], [3.71, 3.387, 18.812], [5.291, 10.583, 17.128], [8.855, 10.403, 20.894], [3.557, 8.657, 22.855], [6.303, 5.116, 17.611], [7.807, 10.717, 17.219], [3.556, 5.161, 22.856], [2.19, 5.157, 21.38], [3.808, 6.794, 18.654], [5.305, 6.215, 13.887], [0.747, 5.154, 22.902], [3.556, 1.657, 22.854], [8.806, 5.156, 22.852], [1.078, 6.906, 21.091], [2.285, 6.969, 17.266], [8.856, 3.404, 20.893], [6.0, 8.653, 22.9], [2.07, 3.341, 17.626], [6.328, 3.404, 21.091], [7.808, 3.422, 17.31], [4.854, 10.403, 22.481], [1.276, 1.486, 17.394], [7.72, 8.764, 19.078], [5.999, 1.654, 22.902], [1.072, 8.965, 15.304], [1.077, 3.404, 21.092], [1.078, 10.406, 21.092], [7.441, 5.154, 21.376], [7.691, 1.696, 19.289], [2.19, 1.656, 21.38], [8.972, 6.988, 18.774], [0.69, 6.386, 14.808], [7.44, 8.655, 21.377], [3.918, 10.285, 18.738], [2.461, 5.205, 19.172], [5.003, 8.467, 18.553], [3.606, 10.406, 20.896], [4.854, 6.904, 22.48], [6.326, 6.904, 21.089], [3.606, 6.907, 20.896], [7.718, 5.154, 19.266], [8.068, 2.327, 15.101], [0.748, 8.655, 22.904], [10.206, 7.081, 17.134], [10.185, 1.866, 18.64], [9.109, 3.5, 18.927], [5.366, 8.181, 15.736], [10.239, 5.073, 18.658], [0.748, 1.654, 22.904], [5.036, 5.088, 19.176], [5.999, 5.153, 22.902], [5.18, 3.324, 17.112], [2.562, 10.347, 17.195], [4.308, 2.322, 14.097], [4.193, 4.569, 14.952], [8.136, 8.747, 15.571], [7.414, 4.976, 15.361], [9.928, 4.283, 15.951], [0.796, 4.307, 13.907], [2.915, 0.399, 14.808], [7.364, 5.301, 12.273], [8.89, 6.818, 15.298], [3.114, 7.559, 14.379], [0.891, 10.217, 11.509], [10.449, 10.322, 17.272], [9.445, 10.607, 15.187], [2.174, 4.53, 15.542], [7.606, 10.272, 11.393], [8.636, 0.929, 13.082], [7.472, 6.845, 17.333], [9.138, 6.591, 13.058]]}, "run_times": ["melt and quench of 2 cells with the learned potential PET-MAD, 64 runs (162 atoms): 2,284 to 5,014 s each on 4 vCPUs (AMD EPYC, Intel Xeon).", "r²SCAN relaxation, 128 runs (162 atoms): 101 to 951 s each on 16 vCPUs (AMD EPYC, Intel Xeon).", "HSE06 single point, 4 runs (162 atoms): 421 to 576 s each on 16 vCPUs (AMD EPYC)."]}